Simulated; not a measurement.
{"formula": "CaBi2O3(TeO3)", "space_group": "R3", "property": "spin–orbit splittings at the band edges", "method": {"name": "r²SCAN with spin–orbit coupling", "program": "dft", "known_error": "In our tests on 11 semiconductors with no atom heavier than tellurium, r²SCAN's split-off energies were typically 5% under the measured ones (in Carrier and Wei, arXiv:cond-mat/0403409), while its gaps are usually too narrow, and its spin splittings have had only one test against measurement (Sakano et al., arXiv:1205.3005)."}, "notes": ["The bands, and so the gap, were made self-consistent with spin–orbit coupling, with no atom moved.", "Coordinates of k are in the reciprocal axes of the conventional cell.", "The remaining notes are on the crystal's structure and ground state.", "With spin–orbit coupling a gap in r²SCAN is usually too narrow, so it needn't be nearer the real one than the gap without."], "values": {"r²SCAN_gap_without_the_coupling_eV": 2.68, "r²SCAN_gap_with_the_coupling_eV": 2.07, "valence_top_at": "Γ", "conduction_bottom_at": "near k = (0.71, −0.37, 0.21)", "valence_spin_splitting_meV": 0, "valence_spin_splitting_coefficient_α_eV_Å": "under 0.05", "conduction_spin_splitting_meV": 510}, "structure": {"cell": {"a": 6.134, "c": 14.572}, "sites": [["Ca", "3a", 0, 0, 0], ["Bi", "3a", 0, 0, 0.2179], ["Bi", "3a", 0, 0, 0.7398], ["Te", "3a", 0, 0, 0.5196], ["O", "9b", 0.0459, 0.7728, 0.6001], ["O", "9b", 0.0776, 0.3887, 0.7865]], "relaxed_in": "r²SCAN", "starting_structure": "a calculated one from the Alexandria database"}, "ground_state": {"method": "r²SCAN", "program": "dft", "energy_above_hull_meV_per_atom": 110, "magnetic_order": "none"}, "notes_on_the_results": {"notes": ["Without the coupling, neither edge is a threefold level that lies clear of the other bands, so no split-off energy is given.", "Spins at the valence edge: the band's two branches lie within 1 meV of each other. Near Γ they have no splitting that is linear in k, or one with a coefficient under 0.05 eV Å. The fit gives about 0.036, which is too small to be resolved here.", "Spins at the conduction edge: the band's two branches lie 506 meV apart. The edge is a valley away from the k-points at which time reversal makes them meet, so it has no linear coefficient. Of such points the band comes nearest to the edge at the zone-boundary point k = (0, 0.5, 1), 293 meV higher, near which its branches part by 2αk, with α of 1.42 eV Å roughly along [3 1 0], 0.70 along [1 3 0], and next to nothing at right angles to both.", "The remaining notes are on the crystal's structure and ground state.", "Without spin–orbit coupling, a wide gap in r²SCAN of an oxide of Bi is typically within about 10% of the measured edge of absorption."]}, "run_times": {"this_property": ["r²SCAN+SOC single point with band energies (10 atoms, 4×4×4 k-mesh, with a search for the band edges over many further k-points): 21 s on 16 vCPUs (AMD EPYC)."]}}